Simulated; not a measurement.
{"formula": "Hf2Co12P7", "space_group": "P-6", "property": "relaxed structure and formation energy", "method": {"name": "r²SCAN", "program": "dft", "known_error": "On magnetic metals in our tests, it missed measured formation enthalpies by 0.08 eV per atom and volumes by 2% on average. Its competing phases and elements may have used any of our builds. Put on one zero, their energies agreed within 0.13 meV per atom in nine of ten, but about one magnetic run in fifty ended in another state."}, "notes": ["A learned potential took the relaxation's first steps, and DFT finished it. No distortion of lower symmetry was looked for, except any that an order of spins or orbitals brings, so the crystal may be unstable against one.", "The values with spin–orbit coupling rest on a further run, with no atom moved and the spins started along c. All the others leave it out.", "The hull is built from a list of measured and predicted phases of these elements, in the same method. Most of those were relaxed by a learned potential and then loosely by DFT, which in a few left the potential's cell as it was.", "In our tests the cohesive energies of 22 transition metals missed by 0.4 eV per atom on average, and a compound carries its elements' errors in proportion.", "A label such as Hf1 counts that element's sites, in the structure's order.", "The formation energy is relative to hcp Hf, ferromagnetic fcc Co (lower in r²SCAN than its usual form) and black P (measured enthalpies usually start from red P or else from white P, which lies higher).", "Our list of phases has no other structure of this formula, so none was compared.", "r²SCAN puts the magnetic metals Cr, Fe and Co too low in energy beside many of their compounds, so one that has been made can seem unstable, most of all where that element is among its competing phases. In our tests, the formation energies of CoSb, Co₂P, Zr₂Co, HfCo₂, FeGe, FeSi and Cr₃Si lay about 0.1 to 0.2 eV per atom above measured ones, but those of Pt's alloys with Cr or Fe (CrPt₃, FePt, FePt₃ and Fe₃Pt) lay about as far below.", "r²SCAN can give a metal moments that are too large, or that the real one lacks, and can choose the wrong order."], "caution": "Some of these results are doubtful; see the notes after them.", "values": {"formation_energy_eV_per_atom": -0.701, "energy_above_hull_meV_per_atom": 0, "cohesive_energy_eV_per_atom": 5.14, "band_gap_eV": 0.0, "states_at_fermi_level_per_eV_per_atom": 0.29, "unenhanced_sommerfeld_coefficient_mJ_per_K2_per_mol_of_atoms": 0.68, "density_g_per_cm3": 8.94, "volume_Å3_per_atom": 11.33, "magnetic_order": "ferromagnetic", "kind_of_order_is_decided_in_this_method": true, "net_moment_μB_per_formula_unit": 7.23, "formation_energy_with_spin_orbit_eV_per_atom": -0.7, "band_gap_with_spin_orbit_eV": 0.0, "states_at_fermi_level_with_spin_orbit_per_eV_per_atom": 0.29, "dimensions_of_bonding": 3, "is_polar": false, "nearest_neighbours_Å": {"Co–P": 2.11, "Hf–P": 2.74}, "neighbours": {"Hf1 and Hf2": "6 P at 2.74 to 2.75 Å, 12 Co at 2.84 to 3.31 Å and 2 Hf at 3.53 Å [HfP₆ trigonal prism; 3 more P at 3.68 to 3.69 Å]", "Co1 and Co3": "4 P at 2.16 to 2.30 Å, 5 Co at 2.49 to 2.65 Å and 3 Hf at 2.84 to 3.15 Å [CoP₄ tetrahedron, angles 100 to 114°]", "Co2": "4 P (1 at 2.11, 1 at 2.18 and 2 at 2.24 Å), 7 Co at 2.49 to 2.65 Å and 1 Hf at 3.00 Å [CoP₄ tetrahedron, angles 98 to 115°]", "Co4": "5 P (1 at 2.23, 2 at 2.41 and 2 at 2.52 Å), 7 Co (1 at 2.58, 2 at 2.64 and 4 at 2.65 Å) and 1 Hf at 3.31 Å [2 more Co at 3.11 Å]", "P1": "9 Co (3 at 2.11 and 6 at 2.52 Å)", "P2 and P3": "7 Co at 2.16 to 2.41 Å and 2 Hf at 2.74 to 2.75 Å"}, "lowest_mixture_of_other_formulas": [{"formula": "Co2P", "space_group": "Fm-3m", "share_of_atoms": 0.571, "formation_energy_eV_per_atom": -0.455, "structure_is_by_analogy": true}, {"formula": "Hf2Co4P3", "space_group": "P-62m", "share_of_atoms": 0.429, "formation_energy_eV_per_atom": -0.943, "structure_is_from": "the Materials Project"}], "energy_above_that_mixture_meV_per_atom": -36}, "structure": {"cell": {"a": 8.827, "c": 3.527}, "sites": [["Hf", "1a", 0, 0, 0], ["Hf", "1d", "1/3", "2/3", 0.5], ["Co", "3j", 0.1039, 0.3968, 0], ["Co", "3j", 0.3915, 0.2137, 0], ["Co", "3k", 0.0508, 0.7712, 0.5], ["Co", "3k", 0.5338, 0.099, 0.5], ["P", "1e", "2/3", "1/3", 0], ["P", "3j", 0.0785, 0.6278, 0], ["P", "3k", 0.2576, 0.0421, 0.5]], "relaxed_in": "r²SCAN", "before_relaxation": {"source": "a calculated one from the Materials Cloud three-dimensional crystals database, as copied in the data set Massive Atomic Diversity", "space_group": "P-6", "cell": {"a": 8.799, "c": 3.483}, "sites": [["Hf", "1a", 0, 0, 0], ["Hf", "1d", "1/3", "2/3", 0.5], ["Co", "3j", 0.1064, 0.3972, 0], ["Co", "3j", 0.39, 0.2142, 0], ["Co", "3k", 0.0508, 0.7733, 0.5], ["Co", "3k", 0.5335, 0.0983, 0.5], ["P", "1e", "2/3", "1/3", 0], ["P", "3j", 0.0756, 0.6242, 0], ["P", "3k", 0.2601, 0.0433, 0.5]]}}, "notes_on_the_results": {"notes": ["The states at the Fermi level are averaged over about 0.1 eV. Its bands overlap so little that this average may be what gives it most of them, so they and the Sommerfeld coefficient are only rough.", "Through its 6 P, each Hf shares faces with 2 Hf, edges with 12 Co, and corners with 18 Co. Through their 4 P, Co1 and Co3 each share edges with 3 Hf and 5 Co, and corners with 2 Hf and 14 Co (Co–P–Co 100 to 144°). Through its 4 P, Co2 shares edges with 1 Hf and 7 Co, and corners with 4 Hf and 12 Co (Co–P–Co 104 to 144°). Through its 5 P, Co4 shares edges with 1 Hf and 11 Co, and corners with 4 Hf and 12 Co (Co–P–Co 114 to 139°).", "The Co₂P in the mixture lies 50 meV per atom below a measured form, which is in space group Pnma (COD 9009202).", "The relaxed crystal is itself among the listed phases, one built by analogy with a form of Zr₂Co₁₂P₇.", "It has no gap, as the valence and conduction bands overlap, by at least 0.20 eV.", "With spin–orbit coupling it has no gap, as the valence and conduction bands, of both spins together, overlap by at least 0.16 eV. Without it there is none, as they overlap by at least 0.20 eV. The two overlaps come from different k-points, so a change in them needn't all be the coupling's."]}, "run_times": {"relaxation_and_ground_state": ["The learned potential PET-OMat, first guess at the structure, which DFT may not use (21 atoms): 12 s on 4 vCPUs (AMD EPYC).", "r²SCAN single point (21 atoms, 63 k-points, spin-polarised): 39 s on 4 vCPUs (AMD EPYC).", "r²SCAN single point, 9 runs: from 14 s (21 atoms, 275 k-points, light settings) to 4.4 min (42 atoms, 150 k-points, spin-polarised, light settings) on 16 vCPUs (AMD EPYC), summing to 15 min.", "r²SCAN relaxation, 3 runs (21 atoms, 275 k-points, spin-polarised, 5 steps): 48 s to 2.0 min each on 16 vCPUs (AMD EPYC), summing to 4.7 min.", "r²SCAN single point, 10 runs (spin-polarised, light settings): from 41 s to 4.7 min (both of those: 21 atoms, 275 k-points) on 16 vCPUs (AMD EPYC), summing to 28 min.", "r²SCAN single point with band energies, 6 runs (21 atoms, 504 k-points, spin-polarised): from 45 s (bands at 8 k-points) to 2.2 min (bands at 204 k-points) on 16 vCPUs (AMD EPYC), summing to 8.9 min.", "r²SCAN single point with density of states (21 atoms, 128 k-points, 1,024-point k-mesh for the density of states, spin-polarised): 53 s on 16 vCPUs (AMD EPYC).", "r²SCAN+SOC single point with density of states (21 atoms, 128 k-points, 1,024-point k-mesh for the density of states): 14 min on 16 vCPUs (AMD EPYC).", "r²SCAN+SOC single point with band energies (21 atoms, 128 k-points, bands at 14 k-points): 6.6 min on 16 vCPUs (AMD EPYC).", "Together these used 21 vCPU-hours."]}}